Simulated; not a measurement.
{"formula": "Sn3Ir2Te3", "space_group": "R-3", "property": "Mössbauer parameters", "of": {"nucleus": "193Ir"}, "method": {"name": "r²SCAN+rVV10", "program": "dft", "known_error": "These runs use's own PAW data, which differ from the ground state's."}, "notes": ["Spin–orbit coupling is left out, which can move the gradients at and beside Sn, Ir and Te. In our tests it moved some heavy elements' by next to nothing, and Bi's in Bi₂Se₃ by over half.", "The remaining notes are on the crystal's structure and ground state.", "Without spin–orbit coupling, a narrow gap in r²SCAN+rVV10 of a compound of Sb, Te, Hg or Tl can be too wide as well as too narrow."], "values": {"sites": {"Ir1": {"isomer_shift_mm_per_s": -0.6, "quadrupole_splitting_mm_per_s": -0.6, "Vzz_1e21_V_per_m2": -3.89, "asymmetry": 0, "Vzz_axis": "along c"}, "Ir2": {"isomer_shift_mm_per_s": -0.6, "quadrupole_splitting_mm_per_s": -0.34, "Vzz_1e21_V_per_m2": -2.07, "asymmetry": 0.57, "Vzz_axis": "at 57° to its shortest bond (to Sn)"}}, "mean_isomer_shift_mm_per_s": -0.6}, "structure": {"cell": {"a": 13.238, "c": 16.242}, "sites": [["Sn", "18f", 0.0017, 0.1644, 0.3393], ["Sn", "18f", 0.0555, 0.7854, 0.9449], ["Ir", "6c", 0, 0, 0.2499], ["Ir", "18f", 0.0008, 0.5003, 0.7517], ["Te", "18f", 0.0163, 0.1797, 0.834], ["Te", "18f", 0.053, 0.6016, 0.1016]], "relaxed_in": "r²SCAN+rVV10", "starting_structure": "a calculated one from the Materials Project"}, "ground_state": {"method": "r²SCAN+rVV10", "program": "dft", "energy_above_hull_meV_per_atom": 0, "magnetic_order": "none"}, "notes_on_the_results": {"notes": ["The parameters are for atoms at rest. Velocities are for the γ ray of 73 keV. The splitting has the sign of eQVzz, for the ground level's tabulated quadrupole moment Q of +751 mb (Stone, IAEA, INDC(NDS)-0833, 2021). A site's number counts its element's sites in the structure's order.", "By Löwdin's projections in the DFT code, Ir1's d orbitals hold 8.19 electrons, and dxy + dx²−y² − (dxz + dyz)/2 − dz² is −0.06, with z along the axis of Vzz; Ir2's d orbitals hold 8.19 electrons, and dxy + dx²−y² − (dxz + dyz)/2 − dz² is −0.05, with z along the axis of Vzz. These counts move charge from anions to cations, so they compare only between sites with like neighbours, and to about 0.03 electron. A positive imbalance makes Vzz more positive, but uneven p orbitals, which aren't counted, often outweigh it.", "The isomer shift is against Ir metal, from the density at the nucleus by a straight line that is fitted to the measured shifts of 7 sites. So few sites make the known error itself unsure, and five of them are complex ions, which we calculated in salts of our own choice."]}, "run_times": {"this_property": ["r²SCAN+rVV10 single point with electric field gradients (32 atoms, 54 k-points): 2.8 min on 4 vCPUs (Intel Xeon).", "r²SCAN+rVV10 single point (32 atoms, 54 k-points): 45 s on 16 vCPUs (AMD EPYC).", "Together these used 23 vCPU-minutes."]}}